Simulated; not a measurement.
{"formula": "Ba6Sn2Ge", "space_group": "P-62m", "property": "electric field gradients and quadrupole couplings", "method": {"name": "r²SCAN", "program": "dft", "known_error": "These runs use's own PAW data, which differ from the ground state's."}, "notes": ["The gradients are for atoms at rest. Vzz is the tensor's principal value of largest size. A coupling is the size of eQVzz/h, for the isotope's tabulated quadrupole moment Q (Stone, IAEA, INDC(NDS)-0833, 2021). A site's number counts its element's sites in the structure's order.", "Spin–orbit coupling is left out, which can move the gradients at and beside Sn. In our tests it moved some heavy elements' by next to nothing, and Bi's in Bi₂Se₃ by over half."], "caution": "Some of these results are doubtful; see the notes after them.", "values": {"sites": {"Ba1": {"Vzz_1e21_V_per_m2": -4.27, "asymmetry": 0.03, "Vzz_axis": "at right angles to c", "isotope": "137Ba", "quadrupole_coupling_size_MHz": 24.4, "highest_NQR_line_MHz": 12.2}, "Ba2": {"Vzz_1e21_V_per_m2": 12.7, "asymmetry": 0.22, "Vzz_axis": "at right angles to c (towards a neighbouring Ge)", "isotope": "137Ba", "quadrupole_coupling_size_MHz": 72.5, "highest_NQR_line_MHz": 36.5}, "Sn": {"Vzz_1e21_V_per_m2": 5.35, "asymmetry": 0.0}, "Ge": {"Vzz_1e21_V_per_m2": -6.7, "asymmetry": 0.0, "isotope": "73Ge", "quadrupole_coupling_size_MHz": 31.8, "highest_NQR_line_MHz": 5.3}}}, "structure": {"cell": {"a": 9.129, "c": 5.279}, "sites": [["Ba", "3f", 0.251, 0, 0], ["Ba", "3g", 0.5904, 0, 0.5], ["Sn", "2c", "1/3", "2/3", 0], ["Ge", "1b", 0, 0, 0.5]], "relaxed_in": "r²SCAN", "starting_structure": "a calculated one from the Alexandria database"}, "ground_state": {"method": "r²SCAN", "program": "dft", "energy_above_hull_meV_per_atom": 35, "magnetic_order": "none"}, "notes_on_the_results": {"notes": ["At Sn and Ge, a coarser mesh of k-points may change the gradient by up to a quarter, or by 0.04 × 10²¹ V/m² where it is small.", "The remaining notes are on the crystal's structure and ground state.", "The ground state's bands, in r²SCAN, touch or overlap only slightly, and that functional can close a real gap."]}, "run_times": {"this_property": ["r²SCAN single point with electric field gradients (9 atoms, 1,296 k-points): 2.6 min on 4 vCPUs (Intel Xeon).", "r²SCAN single point with electric field gradients on a coarser k-mesh as a check (9 atoms, 588 k-points): 62 s on 4 vCPUs (Intel Xeon).", "Together these used 15 vCPU-minutes."]}}